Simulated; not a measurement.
{"material": "amorphous SiO₂/largely crystalline HfO₂ with an oxide layer of 50% Gd and 50% La, at 10.9×10¹⁴ cations/cm²", "family": "thinner and thicker dipole layers between amorphous silica and largely crystalline hafnia", "design": {"dopant": "Gd", "codopant": "La", "share": 50, "cations": 12}, "added_cations_1e14_per_cm2": {"Gd": 5.44, "La": 5.44}, "method": "Learned potentials made this structure. NEP89 quenched the two films, and PET-MAD relaxed them, and then, with every mass set to 25 u, melted the middle of the stack at 5000 K, held it at 3200 K for 4.5 ps, cooled it to 1400 K in 9 ps and then to 100 K, and relaxed it. r²SCAN in VASP at 420 eV (PAW, Γ point, dipole correction) then relaxed it for up to 12 steps, towards 0.12 eV/Å. Atoms tagged 0 stayed where the potentials put them, and those tagged 2 moved as one body. A threshold shift is the vacuum step of a blank, which is the same stack with a layer of HfO₂, less this stack's. The learned potential is poor for open 4f shells, so it melted Y in place of Gd, and only the DFT relaxation tells the two apart. There Gd is trivalent, with its 4f electrons held in the core, so their levels are left out of the gap. Our DFT code has no PAW file of Eu, Gd or Yb with 4f in the core, so VASP calculated these cells. The undoped ones are our DFT code's. The blank's layer has as many cations as this one. What HSE06 adds to the blank is taken from a blank with eight. No cell was tested for whether bonds still join the silica to the hafnia.", "check_against_measurements": "At this dose the method failed its check. With La, Al and Y, mean shifts from the blank were 0.37 V off, where predicting no shift gives 0.29, though the three came out in the measured order. From the stack with no layer, which wasn't the check's zero, they were 0.20 V off. The measured values were interpolated or scaled from other doses, and the other elements and quantities are unchecked at this one. Measured with Gd alone, in other stacks: about −0.35 V from a cap of unknown dose, though +0.11 V without the gate's silicon overlayer (Caraveo-Frescas et al., Applied Physics Letters, 2012). Measured with La alone, in other stacks: −55 mV for each 10¹⁴/cm² (Suarez-Segovia et al., IEEE Electron Device Letters), and −0.35 V from a cap of unknown dose (Sato et al., VLSI Symposium 2008).", "limits": "There is no silicon channel, gate metal or fixed charge, and the layer was put at the interface by hand. The potentials have no explicit long-range electrostatics. PET-MAD's energies favour large dipoles more than r²SCAN's do, so it probably exaggerates differences between layers. The slab's free faces can set its gap. The melt's height is fixed by an assumed volume for each oxide, which the added thickness mostly repeats.", "note": "This is one small glass. Its step scatters from glass to glass by 0.6 to 1.2 V, depending on the layer, so only the mean of many is a prediction. A state's shares are of its weight inside VASP's PAW spheres, and another division would give other shares.", "zero_of_the_shifts": "The blank only adds HfO₂ to HfO₂, which should shift nothing, yet its vacuum step lies 0.41 ± 0.05 V from that of the stack with no layer, for an unknown cause. So the zero of these shifts is unsure by about that much, and those from the blank were mostly more negative than the measured ones.", "threshold_shift_of_all_cells_V": {"mean": -0.717, "standard_error": 0.077, "cells": 127, "mean_from_the_stack_with_no_layer": -0.307}, "r2SCAN": {"vacuum_step_hafnia_less_silica_eV": -0.168, "slab_gap_eV": 3.47, "highest_filled_state_shares": {"Si": 0.0, "O": 0.95, "Hf": 0.05, "La": 0.0, "Gd": 0.0}, "lowest_empty_state_shares": {"Si": 0.04, "O": 0.18, "Hf": 0.02, "La": 0.64, "Gd": 0.12}, "threshold_shift_V": -0.537, "largest_force_left_eV_per_angstrom": 0.176, "dopants": {"Gd": {"effective_coordination_number": 5.5, "oxygen_bond_angstrom": 2.304, "share_of_its_oxygens_on_Si": 0.45, "share_of_its_oxygens_on_Hf": 0.52}, "La": {"effective_coordination_number": 5.0, "oxygen_bond_angstrom": 2.42, "share_of_its_oxygens_on_Si": 0.4, "share_of_its_oxygens_on_Hf": 0.63}}, "Si_O_Si_bridges": 41, "oxygens_on_one_Si": 15, "O_O_bonds": 0}, "structure_from_the_learned_potentials": {"cell_angstrom": [10.5, 10.5, 31.0], "elements": "Si Si O O Si O Si O O O O O Si O O O Si O O O O Si O O Si O O O O O Si O O O O O O Si O O Si O O O Si O O O O O O Si O Si O O O Si O Si Si O Si Si Si Si Si O Si O Si O O O O Hf O Hf O O Hf O O Hf Hf Hf O Hf Hf O Hf O O O O O O O O Hf Hf O O O Hf Hf O Hf O O O O O Hf O O Hf Hf O O O Hf O O O O O Hf O O O Hf Hf O O O O Hf Hf Hf O O O O O La O O O Gd O O La La O O O O O O La Gd La O Gd Gd O La O Gd O Gd O O", "tags": "111011001010100101001111001110011000111011100111001000000111101000000110222122221111121121111222212122212212221121122211112111211122212211212121111111111111111111111111111111", "positions_angstrom": [[8.495, 5.801, 13.249], [1.454, 2.673, 11.714], [8.939, 7.354, 10.305], [8.092, 8.083, 7.873], [0.098, 2.332, 9.131], [9.739, 9.832, 13.944], [3.524, 4.917, 7.898], [3.116, 3.634, 6.954], [1.999, 9.785, 10.415], [4.098, 6.416, 5.406], [4.519, 3.259, 11.477], [0.769, 2.7, 5.977], [2.486, 7.982, 15.69], [2.774, 8.664, 6.376], [2.64, 6.227, 7.539], [7.496, 1.721, 9.947], [5.498, 5.743, 6.038], [0.136, 3.045, 10.627], [1.29, 6.825, 5.45], [4.812, 10.078, 5.97], [4.155, 8.268, 10.368], [3.489, 4.583, 11.051], [9.636, 4.758, 13.754], [2.589, 1.991, 10.701], [6.309, 0.128, 6.164], [5.06, 5.32, 7.545], [6.288, 6.819, 10.599], [2.048, 4.322, 11.702], [3.42, 4.59, 9.459], [6.863, 2.955, 7.608], [2.055, 2.389, 6.933], [5.018, 2.105, 9.138], [5.174, 7.943, 12.844], [10.346, 6.828, 7.792], [1.585, 2.335, 8.491], [8.13, 5.674, 8.886], [3.873, 8.465, 16.435], [0.579, 10.446, 10.787], [3.792, 0.569, 14.057], [6.619, 6.899, 5.982], [1.23, 1.792, 17.247], [10.329, 0.742, 9.553], [8.04, 5.25, 11.738], [3.594, 10.123, 8.405], [2.75, 7.057, 6.145], [1.891, 2.62, 13.344], [4.109, 5.909, 11.676], [0.662, 1.053, 12.02], [6.418, 1.572, 5.405], [9.166, 7.465, 5.55], [10.186, 9.266, 11.393], [3.431, 10.082, 6.799], [10.021, 4.987, 6.04], [7.791, 7.989, 6.265], [2.642, 0.963, 6.435], [6.151, 4.342, 5.431], [6.517, 0.387, 7.749], [4.954, 7.282, 11.408], [8.985, 7.438, 13.066], [3.552, 9.709, 9.981], [4.184, 1.911, 10.485], [9.66, 3.036, 7.96], [7.753, 6.18, 10.44], [9.029, 7.041, 8.712], [10.364, 6.546, 6.18], [6.956, 3.012, 5.974], [6.589, 1.735, 8.635], [8.534, 3.008, 5.578], [9.867, 3.431, 6.386], [4.849, 5.832, 17.008], [9.146, 9.072, 12.638], [7.341, 9.453, 5.712], [5.998, 7.416, 25.589], [8.39, 9.165, 23.581], [3.19, 0.415, 25.536], [3.929, 3.973, 17.32], [5.669, 2.166, 23.778], [9.807, 0.412, 24.067], [5.997, 0.416, 25.589], [3.141, 9.167, 23.579], [6.64, 5.986, 18.351], [8.554, 6.139, 19.26], [2.838, 6.552, 14.997], [3.237, 2.356, 21.392], [0.169, 5.459, 18.167], [7.142, 9.165, 25.166], [7.82, 9.296, 20.817], [6.261, 2.922, 19.275], [4.556, 7.416, 24.062], [7.129, 7.18, 16.921], [9.664, 9.089, 21.513], [1.804, 0.315, 16.642], [5.935, 9.744, 19.023], [5.669, 5.665, 23.777], [3.14, 2.167, 23.58], [0.748, 0.412, 25.592], [3.14, 5.669, 23.58], [4.41, 7.618, 21.92], [8.438, 3.917, 25.541], [8.361, 5.692, 21.254], [1.894, 5.663, 25.167], [5.997, 3.917, 25.591], [0.418, 9.164, 23.779], [9.875, 0.473, 21.987], [7.143, 5.665, 25.167], [1.893, 2.163, 25.167], [5.334, 7.177, 19.484], [7.142, 2.165, 25.167], [0.748, 3.914, 25.595], [3.189, 3.915, 25.535], [3.118, 5.949, 20.541], [1.498, 7.901, 21.781], [8.39, 2.167, 23.583], [5.041, 5.658, 21.121], [10.029, 3.672, 18.311], [3.19, 7.416, 25.538], [9.806, 7.413, 24.067], [4.557, 3.917, 24.063], [4.667, 10.23, 21.637], [0.768, 6.406, 19.751], [4.476, 3.908, 21.998], [1.396, 5.875, 21.514], [0.418, 5.664, 23.78], [7.872, 1.718, 19.362], [2.081, 0.684, 21.268], [10.161, 9.325, 19.658], [0.417, 2.164, 23.782], [2.819, 9.333, 21.437], [1.775, 3.605, 21.049], [2.577, 2.457, 17.821], [0.75, 7.413, 25.592], [1.894, 9.162, 25.166], [9.806, 3.913, 24.068], [2.665, 9.131, 19.276], [8.439, 7.416, 25.542], [8.439, 0.414, 25.54], [6.86, 4.412, 20.634], [5.894, 8.725, 20.884], [4.557, 0.417, 24.064], [0.802, 9.538, 18.068], [5.668, 9.166, 23.776], [4.599, 1.93, 19.959], [8.39, 5.668, 23.582], [6.688, 8.965, 14.998], [3.637, 3.786, 15.333], [10.248, 2.322, 20.579], [2.128, 5.134, 17.558], [9.496, 9.539, 17.166], [1.784, 8.893, 14.598], [5.773, 10.004, 13.424], [7.307, 5.874, 14.345], [7.766, 9.866, 12.234], [4.182, 0.348, 18.053], [8.229, 1.722, 11.99], [9.908, 5.669, 16.319], [7.207, 4.142, 17.741], [1.44, 7.84, 17.034], [4.886, 4.601, 19.149], [4.453, 0.316, 10.879], [6.418, 1.74, 13.299], [8.744, 3.713, 16.215], [8.069, 10.162, 18.815], [1.475, 4.737, 14.733], [6.761, 6.886, 21.557], [3.243, 6.946, 18.518], [4.345, 2.534, 13.759], [9.826, 4.329, 21.783], [8.824, 8.038, 15.605], [9.648, 7.138, 21.983], [1.458, 0.433, 14.311], [5.276, 2.37, 17.453], [5.474, 7.11, 15.292], [0.411, 1.108, 18.487], [0.5, 2.479, 15.954]]}, "structure_after_r2SCAN": {"cell_angstrom": [10.5, 10.5, 31.0], "elements": "Si Si O O Si O Si O O O O O Si O O O Si O O O O Si O O Si O O O O O Si O O O O O O Si O O Si O O O Si O O O O O O Si O Si O O O Si O Si Si O Si Si Si Si Si O Si O Si O O O O Hf O Hf O O Hf O O Hf Hf Hf O Hf Hf O Hf O O O O O O O O Hf Hf O O O Hf Hf O Hf O O O O O Hf O O Hf Hf O O O Hf O O O O O Hf O O O Hf Hf O O O O Hf Hf Hf O O O O O La O O O Gd O O La La O O O O O O La Gd La O Gd Gd O La O Gd O Gd O O", "tags": "111011001010100101001111001110011000111011100111001000000111101000000110222122221111121121111222212122212212221121122211112111211122212211212121111111111111111111111111111111", "positions_angstrom": [[8.552, 5.795, 13.209], [1.464, 2.72, 11.69], [8.918, 7.371, 10.297], [8.092, 8.083, 7.873], [0.097, 2.341, 9.128], [9.714, 9.892, 13.839], [3.524, 4.917, 7.898], [3.116, 3.634, 6.954], [2.02, 9.801, 10.413], [4.098, 6.416, 5.406], [4.529, 3.289, 11.444], [0.769, 2.7, 5.977], [2.554, 8.102, 15.576], [2.774, 8.664, 6.376], [2.64, 6.227, 7.539], [7.517, 1.728, 9.921], [5.498, 5.743, 6.038], [0.136, 3.069, 10.608], [1.29, 6.825, 5.45], [4.812, 10.078, 5.97], [4.172, 8.281, 10.342], [3.496, 4.606, 11.035], [9.701, 4.747, 13.673], [2.597, 2.017, 10.684], [6.309, 0.128, 6.164], [5.06, 5.32, 7.545], [6.27, 6.792, 10.533], [2.034, 4.366, 11.636], [3.428, 4.591, 9.446], [6.863, 2.955, 7.608], [2.055, 2.389, 6.933], [5.021, 2.105, 9.124], [5.255, 7.954, 12.791], [10.346, 6.828, 7.792], [1.585, 2.335, 8.491], [8.13, 5.674, 8.886], [3.947, 8.618, 16.29], [0.6, 10.461, 10.77], [3.85, 0.66, 14.065], [6.619, 6.899, 5.982], [1.256, 1.878, 17.179], [10.342, 0.752, 9.537], [8.041, 5.256, 11.716], [3.594, 10.123, 8.405], [2.75, 7.057, 6.145], [1.918, 2.686, 13.297], [4.107, 5.933, 11.658], [0.674, 1.087, 11.985], [6.418, 1.572, 5.405], [9.166, 7.465, 5.55], [10.211, 9.267, 11.336], [3.431, 10.082, 6.799], [10.021, 4.987, 6.04], [7.791, 7.989, 6.265], [2.642, 0.963, 6.435], [6.151, 4.342, 5.431], [6.517, 0.387, 7.749], [4.968, 7.288, 11.374], [9.02, 7.438, 13.01], [3.568, 9.723, 9.981], [4.187, 1.932, 10.473], [9.66, 3.036, 7.96], [7.745, 6.179, 10.428], [9.029, 7.041, 8.712], [10.364, 6.546, 6.18], [6.956, 3.012, 5.974], [6.589, 1.735, 8.635], [8.534, 3.008, 5.578], [9.867, 3.431, 6.386], [4.917, 5.918, 16.938], [9.146, 9.066, 12.558], [7.341, 9.453, 5.712], [6.114, 7.556, 25.387], [8.507, 9.305, 23.379], [3.307, 0.555, 25.334], [3.949, 4.07, 17.256], [5.785, 2.306, 23.576], [9.924, 0.552, 23.865], [6.114, 0.556, 25.387], [3.257, 9.306, 23.377], [6.692, 6.043, 18.228], [8.728, 6.221, 19.072], [2.944, 6.679, 14.882], [3.342, 2.499, 21.216], [0.181, 5.608, 18.061], [7.258, 9.305, 24.964], [7.855, 9.51, 20.672], [6.315, 3.031, 19.13], [4.672, 7.556, 23.86], [7.218, 7.226, 16.812], [9.659, 9.23, 21.364], [1.887, 0.405, 16.6], [6.019, 9.822, 18.824], [5.785, 5.805, 23.575], [3.256, 2.307, 23.378], [0.865, 0.552, 25.39], [3.256, 5.809, 23.378], [4.542, 7.747, 21.757], [8.555, 4.056, 25.339], [8.476, 5.838, 21.086], [2.01, 5.803, 24.965], [6.114, 4.057, 25.388], [0.535, 9.304, 23.577], [9.977, 0.592, 21.805], [7.259, 5.805, 24.965], [2.01, 2.303, 24.965], [5.432, 7.25, 19.354], [7.259, 2.304, 24.965], [0.864, 4.053, 25.393], [3.305, 4.055, 25.333], [3.256, 6.038, 20.448], [1.676, 7.999, 21.644], [8.506, 2.306, 23.38], [5.165, 5.798, 21.003], [10.148, 3.785, 18.161], [3.306, 7.556, 25.336], [9.922, 7.553, 23.865], [4.673, 4.056, 23.861], [4.758, 10.352, 21.457], [0.995, 6.55, 19.558], [4.619, 4.014, 21.814], [1.521, 6.025, 21.374], [0.534, 5.803, 23.578], [7.931, 1.881, 19.237], [2.172, 0.846, 21.117], [10.202, 9.392, 19.519], [0.534, 2.304, 23.58], [2.902, 9.498, 21.281], [1.884, 3.743, 20.906], [2.6, 2.57, 17.738], [0.866, 7.553, 25.39], [2.011, 9.302, 24.964], [9.922, 4.053, 23.866], [2.74, 9.272, 19.142], [8.555, 7.556, 25.34], [8.556, 0.554, 25.338], [6.956, 4.623, 20.402], [5.976, 8.854, 20.694], [4.674, 0.557, 23.862], [0.891, 9.621, 17.982], [5.785, 9.306, 23.574], [4.678, 2.025, 19.79], [8.506, 5.807, 23.38], [6.755, 9.042, 14.948], [3.689, 3.928, 15.266], [10.377, 2.445, 20.459], [2.164, 5.215, 17.387], [9.626, 9.653, 16.997], [1.807, 8.982, 14.487], [5.803, 10.056, 13.381], [7.382, 5.835, 14.32], [7.768, 9.831, 12.122], [4.265, 0.421, 17.84], [8.324, 1.68, 11.959], [10.031, 5.801, 16.173], [7.249, 4.222, 17.591], [1.522, 7.949, 16.923], [4.937, 4.676, 19.024], [4.459, 0.337, 10.874], [6.534, 1.787, 13.277], [8.827, 3.81, 16.086], [8.173, 10.332, 18.638], [1.56, 4.863, 14.736], [6.916, 7.062, 21.376], [3.27, 7.026, 18.433], [4.454, 2.615, 13.758], [9.924, 4.476, 21.603], [8.899, 8.12, 15.536], [9.798, 7.27, 21.771], [1.446, 0.546, 14.287], [5.323, 2.476, 17.308], [5.521, 7.151, 15.194], [0.41, 1.184, 18.391], [0.533, 2.492, 15.842]]}, "run_times": ["melt and quench of 2 cells with the learned potential PET-MAD, 64 runs (174 atoms): 2,532 to 4,941 s each on 4 vCPUs (AMD EPYC, Intel Xeon).", "r²SCAN relaxation in VASP, 127 runs (174 atoms): 2,236 to 8,205 s each on 16 vCPUs (AMD EPYC, Intel Xeon).", "HSE06 single point in VASP, 4 runs (174 atoms): 1,864 to 2,504 s each on 16 vCPUs (AMD EPYC, Intel Xeon)."]}